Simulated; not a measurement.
{"material": "amorphous Sc₀.₈Nb₀.₂O₁.₇ on 4H-SiC", "family": "amorphous insulators on GaN and silicon carbide", "design": {"channel": "4H-SiC", "host": "Sc", "guest": "Nb", "share": 0.2, "nitrogen": 0}, "what": "one periodic stack of amorphous Sc₀.₈Nb₀.₂O₁.₇ and 4H-SiC(0001), with two interfaces", "formula": "Nb7Sc29C120H24O73Si120", "method": "Quenched from the melt with the learned potential PET-MAD, and partly relaxed in r²SCAN with the channel's inner planes held. The barriers use this stack's line-up, HSE06 edges for the channel, and dielectric-dependent PBE0 edges for the vibrating glass. The channel is two mirrored halves, whose backs are capped with hydrogen and face each other across a gap.", "check_against_measurements": {"summary": "Barriers for holes were compared with 18 photoemission values from three groups, mostly of simple oxides on GaN. A change of insulator within one group's values was 0.63 eV off, against 1.03 eV for predicting no change, but among the metal oxides alone it was hardly better than predicting no change. Barriers for electrons failed the same check (1.6 eV off, no better than no change), and oxynitrides, the interface's own dipole and the other properties are unchecked.", "properties": {"barrier for holes": {"bar": "missed, with an error in a change of 0.63 eV, where 0.5 was allowed and predicting no change gives 1.03", "least_change_taken_as_resolved": "0.65 eV"}}, "failed": {"barrier for electrons": "an error in a change of 1.63 eV, against a bar of 0.50 and 1.60 for predicting no change"}}, "known_limit": "Against 12 measured cases on GaN and SiC, ten of this method's conduction edges were within about 0.8 eV, as often high as low. MgO's was about 3 eV too low, and that of an oxide of Al and Ti 1.5 eV too high. So a change in the barrier for electrons between insulators was no better than predicting none.", "caveats": ["By our own rule, a cell is partly crystallised if its cations' strongest Bragg peak is over half a perfect crystal's. Glassy ones have 0.15 to 0.4 of it, and some lie between.", "The hybrid's gaps of these glasses can miss those of real films by about 2 eV either way. Silica's is 9.9 eV against a measured 8.9 (Afanas'ev and Stesmans, 2000), and MgO's barriers on GaN are 2.3 eV for holes and 0.1 for electrons, against a measured 1.2 and 2.8 (Supardan and colleagues, 2019)."], "quench_ps": 13.8, "partly_crystallised": false, "strongest_bragg_peak_of_the_cations": 0.271, "barriers_ev": {"electrons": 0.153, "holes": 2.283}, "r2scan_gap_at_one_k_point_ev": 2.51, "largest_force_left_ev_angstrom": 0.1, "structure_from_learned_potential": {"lattice_angstrom": [[9.228, 5.328, 0.0], [-9.228, 5.328, 0.0], [0.0, 0.0, 46.626]], "sites_fractional": [["Si", 0.9966, 0.5035, 0.5879], ["Si", 0.1704, 0.8389, 0.5891], ["Si", 0.0008, 0.0005, 0.589], ["Si", 0.1656, 0.3367, 0.5865], ["Si", 0.3349, 0.6719, 0.5879], ["Si", 0.3313, 0.1694, 0.5874], ["Si", 0.4995, 0.5026, 0.5878], ["Si", 0.6668, 0.8351, 0.5886], ["Si", 0.5054, 0.0045, 0.5862], ["Si", 0.6651, 0.3378, 0.5882], ["Si", 0.8374, 0.6715, 0.5897], ["Si", 0.8364, 0.1716, 0.5879], ["C", 0.166, 0.6701, 0.5752], ["C", 0.3359, 0.0036, 0.5746], ["C", 0.1648, 0.1682, 0.5742], ["C", 0.3335, 0.5033, 0.5742], ["C", 0.502, 0.8362, 0.5737], ["C", 0.4984, 0.3352, 0.5742], ["C", 0.669, 0.6693, 0.5755], ["C", 0.8348, 0.0026, 0.5752], ["C", 0.6704, 0.1729, 0.5743], ["C", 0.8316, 0.5037, 0.5745], ["C", 0.0024, 0.836, 0.5751], ["C", 0.9998, 0.3379, 0.574], ["Si", 0.1663, 0.6674, 0.5342], ["Si", 0.3334, 0.0003, 0.5339], ["Si", 0.166, 0.1666, 0.5338], ["Si", 0.3334, 0.5006, 0.5338], ["Si", 0.5004, 0.8335, 0.5336], ["Si", 0.4997, 0.3336, 0.5338], ["Si", 0.6674, 0.6672, 0.5344], ["Si", 0.8337, 0.0003, 0.5343], ["Si", 0.6676, 0.1681, 0.5338], ["Si", 0.8329, 0.5009, 0.534], ["Si", 0.0002, 0.8335, 0.5343], ["Si", 0.9997, 0.334, 0.5336], ["C", 0.1667, 0.5, 0.5204], ["C", 0.3333, 0.8333, 0.5204], ["C", 0.1667, 1.0, 0.5204], ["C", 0.3333, 0.3333, 0.5204], ["C", 0.5, 0.6667, 0.5204], ["C", 0.5, 0.1667, 0.5204], ["C", 0.6667, 0.5, 0.5204], ["C", 0.8333, 0.8333, 0.5204], ["C", 0.6667, 1.0, 0.5204], ["C", 0.8333, 0.3333, 0.5204], ["C", 0.0, 0.6667, 0.5204], ["C", 0.0, 0.1667, 0.5204], ["Si", 0.1667, 0.5, 0.4797], ["Si", 0.3333, 0.8333, 0.4797], ["Si", 0.1667, 1.0, 0.4797], ["Si", 0.3333, 0.3333, 0.4797], ["Si", 0.5, 0.6667, 0.4797], ["Si", 0.5, 0.1667, 0.4797], ["Si", 0.6667, 0.5, 0.4797], ["Si", 0.8333, 0.8333, 0.4797], ["Si", 0.6667, 1.0, 0.4797], ["Si", 0.8333, 0.3333, 0.4797], ["Si", 0.0, 0.6667, 0.4797], ["Si", 0.0, 0.1667, 0.4797], ["C", 0.1667, 0.6667, 0.4662], ["C", 0.3333, 0.0, 0.4662], ["C", 0.1667, 0.1667, 0.4662], ["C", 0.3333, 0.5, 0.4662], ["C", 0.5, 0.8333, 0.4662], ["C", 0.5, 0.3333, 0.4662], ["C", 0.6667, 0.6667, 0.4662], ["C", 0.8333, 0.0, 0.4662], ["C", 0.6667, 0.1667, 0.4662], ["C", 0.8333, 0.5, 0.4662], ["C", 0.0, 0.8333, 0.4662], ["C", 0.0, 0.3333, 0.4662], ["Si", 0.1667, 0.6667, 0.4257], ["Si", 0.3333, 0.0, 0.4257], ["Si", 0.1667, 0.1667, 0.4257], ["Si", 0.3333, 0.5, 0.4257], ["Si", 0.5, 0.8333, 0.4257], ["Si", 0.5, 0.3333, 0.4257], ["Si", 0.6667, 0.6667, 0.4257], ["Si", 0.8333, 0.0, 0.4257], ["Si", 0.6667, 0.1667, 0.4257], ["Si", 0.8333, 0.5, 0.4257], ["Si", 0.0, 0.8333, 0.4257], ["Si", 0.0, 0.3333, 0.4257], ["C", 1.0, 0.5, 0.4124], ["C", 0.1667, 0.8333, 0.4124], ["C", 0.0, 0.0, 0.4124], ["C", 0.1667, 0.3333, 0.4124], ["C", 0.3333, 0.6667, 0.4124], ["C", 0.3333, 0.1667, 0.4124], ["C", 0.5, 0.5, 0.4124], ["C", 0.6667, 0.8333, 0.4124], ["C", 0.5, 1.0, 0.4124], ["C", 0.6667, 0.3333, 0.4124], ["C", 0.8333, 0.6667, 0.4124], ["C", 0.8333, 0.1667, 0.4124], ["Si", 1.0, 0.5, 0.3717], ["Si", 0.1667, 0.8333, 0.3717], ["Si", 0.0, 0.0, 0.3717], ["Si", 0.1667, 0.3333, 0.3717], ["Si", 0.3333, 0.6667, 0.3717], ["Si", 0.3333, 0.1667, 0.3717], ["Si", 0.5, 0.5, 0.3717], ["Si", 0.6667, 0.8333, 0.3717], ["Si", 0.5, 1.0, 0.3717], ["Si", 0.6667, 0.3333, 0.3717], ["Si", 0.8333, 0.6667, 0.3717], ["Si", 0.8333, 0.1667, 0.3717], ["C", 0.1667, 0.6667, 0.3582], ["C", 0.3333, 0.0, 0.3582], ["C", 0.1667, 0.1667, 0.3582], ["C", 0.3333, 0.5, 0.3582], ["C", 0.5, 0.8333, 0.3582], ["C", 0.5, 0.3333, 0.3582], ["C", 0.6667, 0.6667, 0.3582], ["C", 0.8333, 0.0, 0.3582], ["C", 0.6667, 0.1667, 0.3582], ["C", 0.8333, 0.5, 0.3582], ["C", 0.0, 0.8333, 0.3582], ["C", 0.0, 0.3333, 0.3582], ["H", 0.1667, 0.6667, 0.3353], ["H", 0.3333, 0.0, 0.3353], ["H", 0.1667, 0.1667, 0.3353], ["H", 0.3333, 0.5, 0.3353], ["H", 0.5, 0.8333, 0.3353], ["H", 0.5, 0.3333, 0.3353], ["H", 0.6667, 0.6667, 0.3353], ["H", 0.8333, 0.0, 0.3353], ["H", 0.6667, 0.1667, 0.3353], ["H", 0.8333, 0.5, 0.3353], ["H", 0.0, 0.8333, 0.3353], ["H", 0.0, 0.3333, 0.3353], ["Si", 0.0003, 0.4996, 0.0002], ["Si", 0.1694, 0.8343, 0.0011], ["Si", 0.9999, 0.002, 0.9989], ["Si", 0.166, 0.3312, 0.0003], ["Si", 0.3333, 0.6641, 1.0], ["Si", 0.3336, 0.1671, 0.9997], ["Si", 0.504, 0.5052, 0.0002], ["Si", 0.6659, 0.8362, 0.0001], ["Si", 0.4965, 0.9988, 0.9995], ["Si", 0.6659, 0.3338, 0.9979], ["Si", 0.8385, 0.6698, 0.9985], ["Si", 0.8355, 0.1688, 0.0003], ["C", 0.1672, 0.6657, 0.0134], ["C", 0.3339, 0.0018, 0.0139], ["C", 0.1673, 0.166, 0.0133], ["C", 0.3345, 0.4995, 0.0134], ["C", 0.4983, 0.8331, 0.0133], ["C", 0.5012, 0.3353, 0.0125], ["C", 0.6714, 0.6708, 0.0129], ["C", 0.833, 0.001, 0.0133], ["C", 0.6655, 0.167, 0.0122], ["C", 0.8327, 0.5002, 0.0124], ["C", 0.0017, 0.835, 0.0129], ["C", 0.001, 0.3346, 0.0139], ["Si", 0.1668, 0.6662, 0.054], ["Si", 0.3335, 0.0005, 0.0541], ["Si", 0.1667, 0.1663, 0.0538], ["Si", 0.3335, 0.4999, 0.0539], ["Si", 0.4997, 0.8334, 0.0539], ["Si", 0.5004, 0.3337, 0.0536], ["Si", 0.6679, 0.6675, 0.0537], ["Si", 0.8333, 0.0002, 0.0538], ["Si", 0.6663, 0.1669, 0.0534], ["Si", 0.8328, 0.4999, 0.0535], ["Si", 1.0, 0.8336, 0.0537], ["Si", 0.0001, 0.3336, 0.0541], ["C", 0.1667, 0.5, 0.0674], ["C", 0.3333, 0.8333, 0.0674], ["C", 0.1667, 1.0, 0.0674], ["C", 0.3333, 0.3333, 0.0674], ["C", 0.5, 0.6667, 0.0674], ["C", 0.5, 0.1667, 0.0674], ["C", 0.6667, 0.5, 0.0674], ["C", 0.8333, 0.8333, 0.0674], ["C", 0.6667, 1.0, 0.0674], ["C", 0.8333, 0.3333, 0.0674], ["C", 0.0, 0.6667, 0.0674], ["C", 0.0, 0.1667, 0.0674], ["Si", 0.1667, 0.5, 0.108], ["Si", 0.3333, 0.8333, 0.108], ["Si", 0.1667, 1.0, 0.108], ["Si", 0.3333, 0.3333, 0.108], ["Si", 0.5, 0.6667, 0.108], ["Si", 0.5, 0.1667, 0.108], ["Si", 0.6667, 0.5, 0.108], ["Si", 0.8333, 0.8333, 0.108], ["Si", 0.6667, 1.0, 0.108], ["Si", 0.8333, 0.3333, 0.108], ["Si", 0.0, 0.6667, 0.108], ["Si", 0.0, 0.1667, 0.108], ["C", 0.1667, 0.6667, 0.1215], ["C", 0.3333, 0.0, 0.1215], ["C", 0.1667, 0.1667, 0.1215], ["C", 0.3333, 0.5, 0.1215], ["C", 0.5, 0.8333, 0.1215], ["C", 0.5, 0.3333, 0.1215], ["C", 0.6667, 0.6667, 0.1215], ["C", 0.8333, 0.0, 0.1215], ["C", 0.6667, 0.1667, 0.1215], ["C", 0.8333, 0.5, 0.1215], ["C", 0.0, 0.8333, 0.1215], ["C", 0.0, 0.3333, 0.1215], ["Si", 0.1667, 0.6667, 0.162], ["Si", 0.3333, 0.0, 0.162], ["Si", 0.1667, 0.1667, 0.162], ["Si", 0.3333, 0.5, 0.162], ["Si", 0.5, 0.8333, 0.162], ["Si", 0.5, 0.3333, 0.162], ["Si", 0.6667, 0.6667, 0.162], ["Si", 0.8333, 0.0, 0.162], ["Si", 0.6667, 0.1667, 0.162], ["Si", 0.8333, 0.5, 0.162], ["Si", 0.0, 0.8333, 0.162], ["Si", 0.0, 0.3333, 0.162], ["C", 1.0, 0.5, 0.1754], ["C", 0.1667, 0.8333, 0.1754], ["C", 0.0, 0.0, 0.1754], ["C", 0.1667, 0.3333, 0.1754], ["C", 0.3333, 0.6667, 0.1754], ["C", 0.3333, 0.1667, 0.1754], ["C", 0.5, 0.5, 0.1754], ["C", 0.6667, 0.8333, 0.1754], ["C", 0.5, 1.0, 0.1754], ["C", 0.6667, 0.3333, 0.1754], ["C", 0.8333, 0.6667, 0.1754], ["C", 0.8333, 0.1667, 0.1754], ["Si", 1.0, 0.5, 0.216], ["Si", 0.1667, 0.8333, 0.216], ["Si", 0.0, 0.0, 0.216], ["Si", 0.1667, 0.3333, 0.216], ["Si", 0.3333, 0.6667, 0.216], ["Si", 0.3333, 0.1667, 0.216], ["Si", 0.5, 0.5, 0.216], ["Si", 0.6667, 0.8333, 0.216], ["Si", 0.5, 1.0, 0.216], ["Si", 0.6667, 0.3333, 0.216], ["Si", 0.8333, 0.6667, 0.216], ["Si", 0.8333, 0.1667, 0.216], ["C", 0.1667, 0.6667, 0.2295], ["C", 0.3333, 0.0, 0.2295], ["C", 0.1667, 0.1667, 0.2295], ["C", 0.3333, 0.5, 0.2295], ["C", 0.5, 0.8333, 0.2295], ["C", 0.5, 0.3333, 0.2295], ["C", 0.6667, 0.6667, 0.2295], ["C", 0.8333, 0.0, 0.2295], ["C", 0.6667, 0.1667, 0.2295], ["C", 0.8333, 0.5, 0.2295], ["C", 0.0, 0.8333, 0.2295], ["C", 0.0, 0.3333, 0.2295], ["H", 0.1667, 0.6667, 0.2525], ["H", 0.3333, 0.0, 0.2525], ["H", 0.1667, 0.1667, 0.2525], ["H", 0.3333, 0.5, 0.2525], ["H", 0.5, 0.8333, 0.2525], ["H", 0.5, 0.3333, 0.2525], ["H", 0.6667, 0.6667, 0.2525], ["H", 0.8333, 0.0, 0.2525], ["H", 0.6667, 0.1667, 0.2525], ["H", 0.8333, 0.5, 0.2525], ["H", 0.0, 0.8333, 0.2525], ["H", 0.0, 0.3333, 0.2525], ["O", 0.6376, 0.4597, 0.8139], ["O", 0.007, 0.5453, 0.8468], ["O", 0.0198, 0.3416, 0.9153], ["Nb", 0.8652, 0.3122, 0.7132], ["Sc", 0.6765, 0.9997, 0.6454], ["Sc", 0.4838, 0.3322, 0.6496], ["O", 0.4421, 0.9498, 0.9091], ["O", 0.0917, 0.2051, 0.7331], ["Sc", 0.0484, 0.4997, 0.8867], ["Nb", 0.4145, 0.08, 0.7691], ["Sc", 0.0313, 0.8327, 0.6547], ["O", 0.22, 0.8708, 0.6819], ["O", 0.3266, 0.3802, 0.9137], ["O", 0.4148, 0.1501, 0.6738], ["O", 0.7978, 0.8427, 0.702], ["O", 0.1835, 0.0525, 0.8626], ["O", 0.8321, 0.9018, 0.9121], ["O", 0.7798, 0.1079, 0.7178], ["O", 0.3174, 0.4882, 0.7434], ["Sc", 0.7352, 0.473, 0.7746], ["Sc", 0.0106, 0.9134, 0.8875], ["O", 0.6379, 0.5119, 0.9136], ["O", 0.5153, 0.2971, 0.7668], ["Nb", 0.4508, 0.3103, 0.8186], ["Nb", 0.0064, 0.5583, 0.8056], ["Sc", 0.0103, 0.3599, 0.6479], ["O", 0.5227, 0.0112, 0.6214], ["O", 0.3346, 0.6557, 0.9644], ["O", 0.24, 0.0469, 0.7543], ["O", 0.8472, 0.1819, 0.9652], ["O", 0.1889, 0.6311, 0.9144], ["O", 0.5658, 0.7876, 0.7406], ["Sc", 0.2766, 0.2897, 0.7569], ["Sc", 0.8383, 0.3328, 0.9392], ["Sc", 0.2219, 0.471, 0.9351], ["O", 0.8405, 0.1753, 0.6236], ["O", 0.0549, 0.4539, 0.7198], ["O", 0.8929, 0.5136, 0.9078], ["Sc", 0.3755, 0.9714, 0.653], ["Nb", 0.6069, 0.0911, 0.8874], ["O", 0.4765, 0.9837, 0.9643], ["O", 0.9929, 0.0101, 0.9645], ["O", 0.177, 0.8324, 0.9659], ["O", 0.1836, 0.8551, 0.6245], ["O", 0.4925, 0.6267, 0.688], ["Sc", 0.8121, 0.5018, 0.6522], ["O", 0.421, 0.1209, 0.8104], ["O", 0.9195, 0.6539, 0.7898], ["O", 0.4487, 0.9262, 0.7672], ["Sc", 0.1478, 0.6594, 0.6948], ["O", 0.4837, 0.1107, 0.7265], ["O", 0.6523, 0.9764, 0.8647], ["O", 0.3148, 0.356, 0.6667], ["O", 0.3119, 0.7595, 0.7225], ["Sc", 0.2743, 0.0623, 0.7068], ["O", 0.3228, 0.1709, 0.6227], ["Sc", 0.1524, 0.1711, 0.6492], ["O", 0.655, 0.2753, 0.8733], ["O", 0.9969, 0.5008, 0.9645], ["O", 0.5446, 0.7222, 0.9119], ["Sc", 0.4796, 0.8218, 0.9394], ["Sc", 0.3123, 0.9952, 0.9373], ["O", 0.5186, 0.5192, 0.9648], ["O", 0.0887, 0.1241, 0.9039], ["Sc", 0.039, 0.6806, 0.9374], ["O", 0.6652, 0.8411, 0.6236], ["O", 0.5318, 0.9484, 0.6767], ["O", 0.1858, 0.6197, 0.7882], ["Sc", 0.484, 0.3546, 0.9384], ["Sc", 0.9483, 0.0601, 0.7071], ["O", 0.8611, 0.3892, 0.7905], ["O", 0.6398, 0.4459, 0.6787], ["O", 0.3433, 0.1664, 0.9643], ["O", 0.652, 0.832, 0.9646], ["Sc", 0.7392, 0.5073, 0.8797], ["O", 0.1185, 0.8631, 0.9139], ["O", 0.8116, 0.7245, 0.8706], ["O", 0.7612, 0.374, 0.7341], ["O", 0.0903, 0.0187, 0.6821], ["O", 0.6558, 0.3474, 0.6233], ["O", 0.8398, 0.3401, 0.6745], ["O", 0.3543, 0.2823, 0.7175], ["Sc", 0.9446, 0.108, 0.9342], ["O", 0.1535, 0.3335, 0.6219], ["O", 0.4122, 0.344, 0.8569], ["O", 0.0106, 0.9969, 0.6244], ["O", 0.8555, 0.6775, 0.6252], ["Nb", 0.2795, 0.2151, 0.8866], ["O", 0.1905, 0.5237, 0.6716], ["Sc", 0.38, 0.5629, 0.6502], ["Sc", 0.6927, 0.6951, 0.9391], ["Sc", 0.685, 0.8154, 0.8812], ["O", 0.6541, 0.5528, 0.7377], ["O", 0.9665, 0.6502, 0.6771], ["Sc", 0.5251, 0.9443, 0.7204], ["O", 0.8495, 0.6766, 0.9627], ["O", 0.7428, 0.1392, 0.9152], ["O", 0.4011, 0.1751, 0.909], ["O", 0.977, 0.4937, 0.623], ["O", 0.4926, 0.4993, 0.6229], ["O", 0.3428, 0.6788, 0.6224], ["O", 0.665, 0.3336, 0.962], ["Nb", 0.6289, 0.691, 0.7167], ["Sc", 0.3397, 0.6776, 0.7579], ["O", 0.1602, 0.327, 0.9656], ["Sc", 0.2194, 0.3878, 0.7045], ["Sc", 0.5646, 0.3447, 0.717], ["O", 0.314, 0.3315, 0.7993], ["O", 0.0184, 0.2203, 0.6772]]}, "structure_after_r2scan": {"lattice_angstrom": [[9.228, 5.328, 0.0], [-9.228, 5.328, 0.0], [0.0, 0.0, 46.626]], "sites_fractional": [["Si", 0.9957, 0.4996, 0.5879], ["Si", 0.1692, 0.835, 0.5887], ["Si", 0.9989, 0.9965, 0.5885], ["Si", 0.1652, 0.3335, 0.5865], ["Si", 0.334, 0.6686, 0.5883], ["Si", 0.3301, 0.1658, 0.5871], ["Si", 0.4987, 0.4989, 0.5879], ["Si", 0.666, 0.8327, 0.5883], ["Si", 0.5044, 0.0017, 0.5862], ["Si", 0.6638, 0.3338, 0.5878], ["Si", 0.8361, 0.6676, 0.5896], ["Si", 0.8351, 0.1676, 0.5874], ["C", 0.1654, 0.6666, 0.5753], ["C", 0.3349, 0.0006, 0.5746], ["C", 0.1638, 0.1653, 0.5742], ["C", 0.3331, 0.5007, 0.5744], ["C", 0.5006, 0.8333, 0.5739], ["C", 0.4975, 0.3323, 0.5741], ["C", 0.668, 0.6664, 0.5757], ["C", 0.8337, 0.9994, 0.5748], ["C", 0.6693, 0.1697, 0.5742], ["C", 0.831, 0.5005, 0.5746], ["C", 0.0013, 0.8325, 0.575], ["C", 0.9994, 0.3348, 0.5741], ["Si", 0.1662, 0.6666, 0.5343], ["Si", 0.3334, 0.9998, 0.5338], ["Si", 0.1658, 0.1661, 0.5337], ["Si", 0.3333, 0.5002, 0.5339], ["Si", 0.5001, 0.833, 0.5337], ["Si", 0.4995, 0.3331, 0.5337], ["Si", 0.6672, 0.6666, 0.5344], ["Si", 0.8335, 0.9997, 0.5341], ["Si", 0.6674, 0.1675, 0.5337], ["Si", 0.8328, 0.5003, 0.534], ["Si", 1.0, 0.8328, 0.5342], ["Si", 0.9996, 0.3336, 0.5336], ["C", 0.1667, 0.5, 0.5204], ["C", 0.3333, 0.8333, 0.5204], ["C", 0.1667, 1.0, 0.5204], ["C", 0.3333, 0.3333, 0.5204], ["C", 0.5, 0.6667, 0.5204], ["C", 0.5, 0.1667, 0.5204], ["C", 0.6667, 0.5, 0.5204], ["C", 0.8333, 0.8333, 0.5204], ["C", 0.6667, 1.0, 0.5204], ["C", 0.8333, 0.3333, 0.5204], ["C", 0.0, 0.6667, 0.5204], ["C", 0.0, 0.1667, 0.5204], ["Si", 0.1667, 0.5, 0.4797], ["Si", 0.3333, 0.8333, 0.4797], ["Si", 0.1667, 1.0, 0.4797], ["Si", 0.3333, 0.3333, 0.4797], ["Si", 0.5, 0.6667, 0.4797], ["Si", 0.5, 0.1667, 0.4797], ["Si", 0.6667, 0.5, 0.4797], ["Si", 0.8333, 0.8333, 0.4797], ["Si", 0.6667, 1.0, 0.4797], ["Si", 0.8333, 0.3333, 0.4797], ["Si", 0.0, 0.6667, 0.4797], ["Si", 0.0, 0.1667, 0.4797], ["C", 0.1667, 0.6667, 0.4662], ["C", 0.3333, 0.0, 0.4662], ["C", 0.1667, 0.1667, 0.4662], ["C", 0.3333, 0.5, 0.4662], ["C", 0.5, 0.8333, 0.4662], ["C", 0.5, 0.3333, 0.4662], ["C", 0.6667, 0.6667, 0.4662], ["C", 0.8333, 0.0, 0.4662], ["C", 0.6667, 0.1667, 0.4662], ["C", 0.8333, 0.5, 0.4662], ["C", 0.0, 0.8333, 0.4662], ["C", 0.0, 0.3333, 0.4662], ["Si", 0.1667, 0.6667, 0.4257], ["Si", 0.3333, 0.0, 0.4257], ["Si", 0.1667, 0.1667, 0.4257], ["Si", 0.3333, 0.5, 0.4257], ["Si", 0.5, 0.8333, 0.4257], ["Si", 0.5, 0.3333, 0.4257], ["Si", 0.6667, 0.6667, 0.4257], ["Si", 0.8333, 0.0, 0.4257], ["Si", 0.6667, 0.1667, 0.4257], ["Si", 0.8333, 0.5, 0.4257], ["Si", 0.0, 0.8333, 0.4257], ["Si", 0.0, 0.3333, 0.4257], ["C", 1.0, 0.5, 0.4124], ["C", 0.1667, 0.8333, 0.4124], ["C", 0.0, 0.0, 0.4124], ["C", 0.1667, 0.3333, 0.4124], ["C", 0.3333, 0.6667, 0.4124], ["C", 0.3333, 0.1667, 0.4124], ["C", 0.5, 0.5, 0.4124], ["C", 0.6667, 0.8333, 0.4124], ["C", 0.5, 1.0, 0.4124], ["C", 0.6667, 0.3333, 0.4124], ["C", 0.8333, 0.6667, 0.4124], ["C", 0.8333, 0.1667, 0.4124], ["Si", 1.0, 0.5, 0.3717], ["Si", 0.1667, 0.8333, 0.3717], ["Si", 0.0, 0.0, 0.3717], ["Si", 0.1667, 0.3333, 0.3717], ["Si", 0.3333, 0.6667, 0.3717], ["Si", 0.3333, 0.1667, 0.3717], ["Si", 0.5, 0.5, 0.3717], ["Si", 0.6667, 0.8333, 0.3717], ["Si", 0.5, 1.0, 0.3717], ["Si", 0.6667, 0.3333, 0.3717], ["Si", 0.8333, 0.6667, 0.3717], ["Si", 0.8333, 0.1667, 0.3717], ["C", 0.1667, 0.6667, 0.3582], ["C", 0.3333, 0.0, 0.3582], ["C", 0.1667, 0.1667, 0.3582], ["C", 0.3333, 0.5, 0.3582], ["C", 0.5, 0.8333, 0.3582], ["C", 0.5, 0.3333, 0.3582], ["C", 0.6667, 0.6667, 0.3582], ["C", 0.8333, 0.0, 0.3582], ["C", 0.6667, 0.1667, 0.3582], ["C", 0.8333, 0.5, 0.3582], ["C", 0.0, 0.8333, 0.3582], ["C", 0.0, 0.3333, 0.3582], ["H", 0.1667, 0.6667, 0.3353], ["H", 0.3333, 0.0, 0.3353], ["H", 0.1667, 0.1667, 0.3353], ["H", 0.3333, 0.5, 0.3353], ["H", 0.5, 0.8333, 0.3353], ["H", 0.5, 0.3333, 0.3353], ["H", 0.6667, 0.6667, 0.3353], ["H", 0.8333, 0.0, 0.3353], ["H", 0.6667, 0.1667, 0.3353], ["H", 0.8333, 0.5, 0.3353], ["H", 0.0, 0.8333, 0.3353], ["H", 0.0, 0.3333, 0.3353], ["Si", 0.999, 0.4974, 0.0003], ["Si", 0.1678, 0.8318, 0.0011], ["Si", 0.9994, 0.0002, 0.9991], ["Si", 0.1649, 0.3296, 0.0003], ["Si", 0.3319, 0.6623, 0.9999], ["Si", 0.3321, 0.1648, 0.9999], ["Si", 0.502, 0.5027, 0.0002], ["Si", 0.6653, 0.8344, 0.0003], ["Si", 0.4957, 0.9971, 0.9998], ["Si", 0.6649, 0.3318, 0.9983], ["Si", 0.8376, 0.6677, 0.9986], ["Si", 0.8345, 0.1665, 0.0004], ["C", 0.1662, 0.6638, 0.0134], ["C", 0.3326, 0.9997, 0.0139], ["C", 0.1664, 0.1646, 0.0134], ["C", 0.3333, 0.498, 0.0134], ["C", 0.4976, 0.8314, 0.0133], ["C", 0.5, 0.3335, 0.0126], ["C", 0.67, 0.6686, 0.0128], ["C", 0.8325, 0.9993, 0.0134], ["C", 0.665, 0.1653, 0.0124], ["C", 0.8319, 0.4986, 0.0125], ["C", 0.0008, 0.8334, 0.0129], ["C", 0.0, 0.3328, 0.0139], ["Si", 0.1665, 0.6658, 0.054], ["Si", 0.3331, 0.0001, 0.0541], ["Si", 0.1666, 0.166, 0.0538], ["Si", 0.3332, 0.4995, 0.0539], ["Si", 0.4994, 0.8329, 0.0539], ["Si", 0.5001, 0.3333, 0.0536], ["Si", 0.6677, 0.6671, 0.0537], ["Si", 0.8331, 0.9998, 0.0538], ["Si", 0.6662, 0.1664, 0.0535], ["Si", 0.8327, 0.4996, 0.0535], ["Si", 0.9998, 0.8334, 0.0536], ["Si", 1.0, 0.3333, 0.0541], ["C", 0.1667, 0.5, 0.0674], ["C", 0.3333, 0.8333, 0.0674], ["C", 0.1667, 1.0, 0.0674], ["C", 0.3333, 0.3333, 0.0674], ["C", 0.5, 0.6667, 0.0674], ["C", 0.5, 0.1667, 0.0674], ["C", 0.6667, 0.5, 0.0674], ["C", 0.8333, 0.8333, 0.0674], ["C", 0.6667, 1.0, 0.0674], ["C", 0.8333, 0.3333, 0.0674], ["C", 0.0, 0.6667, 0.0674], ["C", 0.0, 0.1667, 0.0674], ["Si", 0.1667, 0.5, 0.108], ["Si", 0.3333, 0.8333, 0.108], ["Si", 0.1667, 1.0, 0.108], ["Si", 0.3333, 0.3333, 0.108], ["Si", 0.5, 0.6667, 0.108], ["Si", 0.5, 0.1667, 0.108], ["Si", 0.6667, 0.5, 0.108], ["Si", 0.8333, 0.8333, 0.108], ["Si", 0.6667, 1.0, 0.108], ["Si", 0.8333, 0.3333, 0.108], ["Si", 0.0, 0.6667, 0.108], ["Si", 0.0, 0.1667, 0.108], ["C", 0.1667, 0.6667, 0.1215], ["C", 0.3333, 0.0, 0.1215], ["C", 0.1667, 0.1667, 0.1215], ["C", 0.3333, 0.5, 0.1215], ["C", 0.5, 0.8333, 0.1215], ["C", 0.5, 0.3333, 0.1215], ["C", 0.6667, 0.6667, 0.1215], ["C", 0.8333, 0.0, 0.1215], ["C", 0.6667, 0.1667, 0.1215], ["C", 0.8333, 0.5, 0.1215], ["C", 0.0, 0.8333, 0.1215], ["C", 0.0, 0.3333, 0.1215], ["Si", 0.1667, 0.6667, 0.162], ["Si", 0.3333, 0.0, 0.162], ["Si", 0.1667, 0.1667, 0.162], ["Si", 0.3333, 0.5, 0.162], ["Si", 0.5, 0.8333, 0.162], ["Si", 0.5, 0.3333, 0.162], ["Si", 0.6667, 0.6667, 0.162], ["Si", 0.8333, 0.0, 0.162], ["Si", 0.6667, 0.1667, 0.162], ["Si", 0.8333, 0.5, 0.162], ["Si", 0.0, 0.8333, 0.162], ["Si", 0.0, 0.3333, 0.162], ["C", 1.0, 0.5, 0.1754], ["C", 0.1667, 0.8333, 0.1754], ["C", 0.0, 0.0, 0.1754], ["C", 0.1667, 0.3333, 0.1754], ["C", 0.3333, 0.6667, 0.1754], ["C", 0.3333, 0.1667, 0.1754], ["C", 0.5, 0.5, 0.1754], ["C", 0.6667, 0.8333, 0.1754], ["C", 0.5, 1.0, 0.1754], ["C", 0.6667, 0.3333, 0.1754], ["C", 0.8333, 0.6667, 0.1754], ["C", 0.8333, 0.1667, 0.1754], ["Si", 1.0, 0.5, 0.216], ["Si", 0.1667, 0.8333, 0.216], ["Si", 0.0, 0.0, 0.216], ["Si", 0.1667, 0.3333, 0.216], ["Si", 0.3333, 0.6667, 0.216], ["Si", 0.3333, 0.1667, 0.216], ["Si", 0.5, 0.5, 0.216], ["Si", 0.6667, 0.8333, 0.216], ["Si", 0.5, 1.0, 0.216], ["Si", 0.6667, 0.3333, 0.216], ["Si", 0.8333, 0.6667, 0.216], ["Si", 0.8333, 0.1667, 0.216], ["C", 0.1667, 0.6667, 0.2295], ["C", 0.3333, 0.0, 0.2295], ["C", 0.1667, 0.1667, 0.2295], ["C", 0.3333, 0.5, 0.2295], ["C", 0.5, 0.8333, 0.2295], ["C", 0.5, 0.3333, 0.2295], ["C", 0.6667, 0.6667, 0.2295], ["C", 0.8333, 0.0, 0.2295], ["C", 0.6667, 0.1667, 0.2295], ["C", 0.8333, 0.5, 0.2295], ["C", 0.0, 0.8333, 0.2295], ["C", 0.0, 0.3333, 0.2295], ["H", 0.1667, 0.6667, 0.2525], ["H", 0.3333, 0.0, 0.2525], ["H", 0.1667, 0.1667, 0.2525], ["H", 0.3333, 0.5, 0.2525], ["H", 0.5, 0.8333, 0.2525], ["H", 0.5, 0.3333, 0.2525], ["H", 0.6667, 0.6667, 0.2525], ["H", 0.8333, 0.0, 0.2525], ["H", 0.6667, 0.1667, 0.2525], ["H", 0.8333, 0.5, 0.2525], ["H", 0.0, 0.8333, 0.2525], ["H", 0.0, 0.3333, 0.2525], ["O", 0.629, 0.4344, 0.8124], ["O", 0.0017, 0.5162, 0.8454], ["O", 0.0148, 0.3309, 0.916], ["Nb", 0.8591, 0.2859, 0.7118], ["Sc", 0.6752, 0.9964, 0.645], ["Sc", 0.4793, 0.3183, 0.6491], ["O", 0.4355, 0.9416, 0.9097], ["O", 0.0829, 0.1824, 0.7322], ["Sc", 0.0392, 0.4828, 0.8869], ["Nb", 0.4044, 0.0507, 0.7686], ["Sc", 0.027, 0.8188, 0.654], ["O", 0.2158, 0.8512, 0.6819], ["O", 0.3236, 0.3729, 0.9132], ["O", 0.4134, 0.1333, 0.6734], ["O", 0.803, 0.8161, 0.7038], ["O", 0.1812, 0.0416, 0.8632], ["O", 0.8288, 0.8986, 0.9124], ["O", 0.7719, 0.0803, 0.7155], ["O", 0.3117, 0.4629, 0.7422], ["Sc", 0.7279, 0.4444, 0.7737], ["Sc", 0.0058, 0.9063, 0.888], ["O", 0.6354, 0.5052, 0.9144], ["O", 0.5087, 0.2656, 0.7666], ["Nb", 0.443, 0.2845, 0.8174], ["Nb", 0.9993, 0.5257, 0.8044], ["Sc", 0.0062, 0.3483, 0.6471], ["O", 0.5224, 0.0084, 0.6214], ["O", 0.3333, 0.6541, 0.9642], ["O", 0.2306, 0.0188, 0.7534], ["O", 0.8442, 0.1761, 0.9653], ["O", 0.1796, 0.6189, 0.9139], ["O", 0.5628, 0.7616, 0.74], ["Sc", 0.2665, 0.2627, 0.756], ["Sc", 0.8325, 0.3256, 0.9399], ["Sc", 0.2209, 0.4667, 0.9349], ["O", 0.8394, 0.1691, 0.6231], ["O", 0.0468, 0.4304, 0.7193], ["O", 0.8877, 0.5036, 0.9079], ["Sc", 0.3704, 0.9513, 0.6526], ["Nb", 0.5975, 0.0849, 0.8873], ["O", 0.4755, 0.9818, 0.9646], ["O", 0.9937, 0.0059, 0.9646], ["O", 0.174, 0.8264, 0.966], ["O", 0.1811, 0.847, 0.6243], ["O", 0.4987, 0.6158, 0.6864], ["Sc", 0.8072, 0.4898, 0.6516], ["O", 0.4054, 0.0916, 0.8098], ["O", 0.9136, 0.623, 0.7888], ["O", 0.4412, 0.8985, 0.7669], ["Sc", 0.1394, 0.6385, 0.6949], ["O", 0.4742, 0.0814, 0.7261], ["O", 0.6456, 0.9692, 0.8657], ["O", 0.3116, 0.3414, 0.667], ["O", 0.3073, 0.733, 0.7219], ["Sc", 0.2693, 0.0393, 0.7062], ["O", 0.3187, 0.1639, 0.6224], ["Sc", 0.1484, 0.1593, 0.6483], ["O", 0.6465, 0.269, 0.8729], ["O", 0.9944, 0.4955, 0.9646], ["O", 0.5425, 0.7166, 0.9127], ["Sc", 0.4824, 0.8224, 0.9402], ["Sc", 0.3077, 0.989, 0.9379], ["O", 0.5146, 0.5146, 0.9647], ["O", 0.0869, 0.118, 0.9037], ["Sc", 0.0365, 0.673, 0.9374], ["O", 0.6665, 0.8406, 0.6234], ["O", 0.5249, 0.9282, 0.676], ["O", 0.1778, 0.5865, 0.7867], ["Sc", 0.4794, 0.3481, 0.9388], ["Sc", 0.9435, 0.0373, 0.7061], ["O", 0.8511, 0.3574, 0.7895], ["O", 0.6345, 0.4297, 0.6787], ["O", 0.3407, 0.1626, 0.9645], ["O", 0.6528, 0.83, 0.9648], ["Sc", 0.7335, 0.4987, 0.8805], ["O", 0.1128, 0.856, 0.9144], ["O", 0.8062, 0.7165, 0.8718], ["O", 0.7517, 0.3422, 0.7329], ["O", 0.0888, 0.0047, 0.6809], ["O", 0.6529, 0.3393, 0.623], ["O", 0.8329, 0.3227, 0.6737], ["O", 0.3478, 0.2571, 0.7173], ["Sc", 0.9464, 0.1044, 0.9347], ["O", 0.155, 0.3293, 0.6221], ["O", 0.4048, 0.3272, 0.8552], ["O", 0.0059, 0.9895, 0.6239], ["O", 0.8533, 0.6693, 0.6252], ["Nb", 0.2779, 0.2069, 0.8863], ["O", 0.186, 0.5068, 0.6717], ["Sc", 0.3749, 0.5496, 0.6498], ["Sc", 0.6895, 0.6892, 0.9396], ["Sc", 0.6811, 0.8101, 0.8818], ["O", 0.6436, 0.522, 0.7375], ["O", 0.9626, 0.6357, 0.6766], ["Sc", 0.5183, 0.9166, 0.7193], ["O", 0.8471, 0.6725, 0.9628], ["O", 0.7321, 0.1361, 0.9154], ["O", 0.3998, 0.1689, 0.9092], ["O", 0.9762, 0.4865, 0.6231], ["O", 0.4897, 0.4896, 0.6231], ["O", 0.3411, 0.673, 0.623], ["O", 0.6632, 0.3301, 0.9625], ["Nb", 0.6277, 0.6655, 0.716], ["Sc", 0.3371, 0.6527, 0.7571], ["O", 0.1602, 0.3243, 0.9656], ["Sc", 0.2108, 0.366, 0.7039], ["Sc", 0.5569, 0.3163, 0.7156], ["O", 0.3063, 0.3058, 0.7982], ["O", 0.0112, 0.2045, 0.677]]}, "definitions": "The barrier for holes is the channel's valence edge less the insulator's, and that for electrons is the insulator's conduction edge less the channel's. By our own rule, the glass's valence edge passes over one filled level for every 20 anions, which in oxides usually puts it 0.2 to 0.7 eV under the highest, and with nitrogen can put it further. Its conduction edge passes over up to as many empty levels that are spread over fewer than ten atoms.", "run_times": ["r²SCAN and HSE06 on the channel's crystal (8 atoms): 8 s on 16 vCPUs (Intel Xeon).", "melt, quench and vibrations of the glass with PET-MAD, 6 runs (108 atoms): 2,754 to 2,903 s each on 4 vCPUs (AMD EPYC).", "r²SCAN relaxation of the glass in the DFT code, 6 runs (108 atoms): 147 to 1,071 s each on 16 vCPUs (AMD EPYC, Intel Xeon).", "levels of the glass in the DFT code, once with HSE06 and twice with dielectric-dependent PBE0, 6 runs (108 atoms): 247 to 573 s each on 16 vCPUs (AMD EPYC, Intel Xeon).", "melt and quench of the insulator on the channel with PET-MAD, 10 runs (277 atoms): 581 to 1,814 s each on 16 vCPUs (AMD EPYC, Intel Xeon).", "r²SCAN relaxation of the stack in the DFT code, 10 runs (373 atoms): 187 to 442 s each on 16 vCPUs (Intel Xeon)."]}